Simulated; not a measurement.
{"material": "YIr on Ge(111)", "family": "metallic compounds on silicon and germanium", "design": {"semiconductor": "Ge", "face": "(111)", "contact": "YIr"}, "name": "YIr on Ge(111)", "semiconductor": "Ge", "semiconductor_face": "(111)", "contact": "YIr", "contact_structure": "relaxed from COD 1523282", "contact_space_group": "Pm-3m", "spin": "none, so any magnetic order is left out", "terminating_element": null, "segregated_element": null, "method": "Periodic cells of alternating semiconductor and contact, each with two interfaces and its own orientation of the contact, which takes the strain. The learned potential PET-MAD chose each cell's endings and arrangement. Our DFT code then relaxed all but the semiconductor's middle in r²SCAN (PAW, 480 eV). A barrier joins r²SCAN's Fermi level to the bulk's HSE06 band edges through the electrostatic potential in that middle, with spin–orbit coupling in the valence edge. It and the interface energy are means of the cell's two interfaces. The interface energy is against the bulk semiconductor and the strained contact, whose strain energy is the learned potential's, at the chemical potentials given, which are in the middle of any range that is left free, and against the pure element for any added atoms. That with no reservoir has each cell at the potentials that favour it least, of those that the two crystals allow. A relaxation has settled once its forces are under 0.12 eV/Å and the next step promises under 0.03 eV, or once they are under 0.35 eV/Å and two steps have gained under 0.03 eV.", "check_against_measurements": {"summary": "This method failed its comparison with measurements on such contacts. Against published barriers of 12 compound contacts on Si and Ge, half of them sputtered nitrides and most with one reading, it was 0.30 eV off (root mean square). The difference between two contacts was 0.36 eV off, which is worse than the 0.26 eV of predicting none, and had the right sign in only 7 of 18 pairs that differ by 0.2 eV or more. Three of the nitrides, including the worst miss, had an amorphous layer at the interface, which the calculation lacks, but it fails without them too. SiGe and interface energies are unchecked. So these values are this method's, and aren't known to be a real contact's.", "properties": {}}, "known_limit": "In the comparison with measurements, six of the seven contacts on Ge whose electron barriers were calculated under 0.35 eV measure 0.49 to 0.60 eV. So a low calculated electron barrier on Ge, or a high one for holes, is probably not a real contact's.", "notes": ["every interface is clean and at 0 K; the search lets the outer 3 to 4 Å of each crystal mix, which for a reactive metal can take up most or all of the contact, as that may be only 11 Å thick", "the search is short and can miss the lowest arrangement, and the barriers have no image lowering or band bending", "the k-mesh is shifted to leave out the zone's centre, so states at a band's very edge aren't sampled; a negative barrier means that the Fermi level lies in the band, and its size is rough", "VASP supplied the band edges' small steps from the k-mesh to the true extrema, and the spin–orbit shift"], "caution": "Some of these results are doubtful; see the notes after them.", "electron_barrier_eV": 0.41, "hole_barrier_eV": 0.24, "hse06_band_gap_eV": 0.65, "interface_energy_J_per_m2": -0.14, "interface_energy_with_no_reservoir_J_per_m2": 0.32, "values_are": "means over the cells", "cells_without_a_result": 0, "barrier_standard_error_eV": 0.07, "barrier_standard_error_is": "from the 0.14 eV by which such a contact's cells usually scatter", "chemical_potentials_against_the_elements_eV": {"Ge": 0.0, "Y": -0.88, "Ir": -0.88}, "cells": [{"contact_face": "(210)", "contact_strains_percent": [5.1, 1.8], "area_angstrom2": 55.8, "formula": "Ge56Ir16Y20", "electron_barrier_eV": 0.33, "hole_barrier_eV": 0.32, "interface_energy_J_per_m2": -0.33, "rough_electron_barriers_at_the_semiconductors_upper_and_lower_faces_from_the_field_in_its_middle_eV": [0.41, 0.25], "depth_of_the_deepest_atom_whose_bonding_differs_from_the_bulks_angstrom": 4.1, "k_mesh": [4, 4, 1], "largest_force_eV_per_angstrom": 0.076, "relaxation_settled": true, "thickest_mixed_layer_angstrom": 2.9, "contact_atoms": 36, "contact_atoms_over_3.6_angstrom_from_the_semiconductors": 12, "structure_from_the_learned_potential": {"lattice_angstrom": [[0.0, 6.951, 0.0], [-8.027, 0.0, 0.0], [3.52, -0.819, 36.287]], "species": ["Y", "Y", "Ir", "Y", "Ir", "Y", "Ge", "Ge", "Ir", "Ir", "Ir", "Y", "Ge", "Ge", "Y", "Y", "Ge", "Ge", "Ge", "Ge", "Ge", "Ge", "Ge", "Ge", "Ge", "Ge", "Ge", "Ge", "Ge", "Ge", "Ge", "Ge", "Ge", "Ge", "Ge", "Ge", "Ge", "Ge", "Ge", "Ge", "Ge", "Ge", "Ge", "Ge", "Ge", "Ge", "Ge", "Ge", "Ge", "Ge", "Ge", "Ge", "Ge", "Ge", "Ge", "Ge", "Ge", "Ge", "Ge", "Ge", "Ge", "Ge", "Ge", "Ge", "Y", "Ge", "Ge", "Ge", "Y", "Y", "Ir", "Ge", "Y", "Y", "Ir", "Ir", "Y", "Y", "Ir", "Ir", "Y", "Y", "Ir", "Ir", "Y", "Y", "Ir", "Ir", "Y", "Y", "Ir", "Ir"], "cartesian_positions_angstrom": [[-2.283, 6.014, -15.552], [-2.732, 2.641, -15.602], [-5.373, 0.859, -14.36], [-7.273, 5.61, -13.905], [-4.229, 5.407, -13.708], [-0.031, 2.106, -13.745], [-5.32, 3.27, -13.538], [-3.111, 0.778, -13.246], [-2.789, 3.153, -12.763], [-1.812, 5.822, -12.396], [-6.618, 3.664, -11.387], [-5.516, 1.123, -11.409], [-7.659, 6.133, -11.082], [-0.984, 3.822, -11.234], [-4.018, 4.72, -10.818], [-1.837, 1.11, -10.652], [-6.153, 3.443, -8.929], [-4.032, 0.048, -8.796], [-1.978, 3.536, -8.674], [-7.934, 6.859, -8.607], [-4.103, 4.632, -7.81], [-5.98, 1.204, -7.812], [-2.005, 1.154, -7.754], [-8.001, 4.58, -7.733], [-6.02, 1.158, -5.325], [0.0, 4.634, -5.325], [-2.007, 1.158, -5.325], [-4.013, 4.634, -5.325], [-4.013, 2.317, -4.506], [-6.02, 5.793, -4.506], [0.0, 2.317, -4.506], [-2.007, 5.793, -4.506], [-4.013, 2.317, -2.048], [-6.02, 5.793, -2.048], [0.0, 2.317, -2.048], [-2.007, 5.793, -2.048], [-2.007, 3.476, -1.229], [-4.013, 6.951, -1.229], [-6.02, 3.476, -1.229], [0.0, 6.951, -1.229], [-2.007, 3.476, 1.229], [-4.013, 6.951, 1.229], [-6.02, 3.476, 1.229], [0.0, 6.951, 1.229], [0.0, 4.634, 2.048], [-2.007, 1.158, 2.048], [-4.013, 4.634, 2.048], [-6.02, 1.158, 2.048], [0.0, 4.634, 4.506], [-2.007, 1.158, 4.506], [-4.013, 4.634, 4.506], [-6.02, 1.158, 4.506], [-6.02, 5.793, 5.325], [0.0, 2.317, 5.325], [-2.007, 5.793, 5.325], [-4.013, 2.317, 5.325], [-6.022, 5.875, 7.735], [-0.078, 2.356, 7.781], [-2.025, 5.787, 7.813], [-3.951, 2.316, 7.817], [-6.034, 3.467, 8.518], [-0.101, 0.071, 8.726], [-2.008, 3.51, 8.858], [-3.942, 0.021, 8.805], [-6.049, 6.056, 10.581], [-6.128, 2.987, 10.924], [-0.65, 2.918, 11.407], [-0.658, 0.303, 11.423], [-3.383, 1.701, 11.543], [-2.615, 5.13, 11.65], [-4.844, 3.874, 12.778], [-4.852, 6.548, 13.098], [-6.92, 1.623, 13.439], [-7.439, 5.059, 13.458], [-1.622, 3.231, 13.73], [-1.623, 0.05, 13.92], [-3.758, 1.704, 14.978], [-3.518, 5.089, 15.1], [-6.154, 3.493, 15.587], [-6.067, -0.168, 15.532], [-0.556, 1.698, 16.324], [-0.484, 5.196, 16.443], [-2.834, 3.37, 17.25], [-2.832, -0.03, 17.253], [-5.402, 1.651, 17.83], [-5.256, 5.131, 17.859], [-7.772, 3.442, 18.51], [-7.746, -0.04, 18.553], [-2.328, 1.677, 19.509], [-2.05, 5.158, 19.504], [-4.664, 3.279, 20.114], [-4.549, -0.102, 20.095]]}, "structure_relaxed_in_r2scan": {"lattice_angstrom": [[0.0, 6.951, 0.0], [-8.027, 0.0, 0.0], [3.501, -0.837, 36.29]], "species": ["Y", "Y", "Ir", "Y", "Ir", "Y", "Ge", "Ge", "Ir", "Ir", "Ir", "Y", "Ge", "Ge", "Y", "Y", "Ge", "Ge", "Ge", "Ge", "Ge", "Ge", "Ge", "Ge", "Ge", "Ge", "Ge", "Ge", "Ge", "Ge", "Ge", "Ge", "Ge", "Ge", "Ge", "Ge", "Ge", "Ge", "Ge", "Ge", "Ge", "Ge", "Ge", "Ge", "Ge", "Ge", "Ge", "Ge", "Ge", "Ge", "Ge", "Ge", "Ge", "Ge", "Ge", "Ge", "Ge", "Ge", "Ge", "Ge", "Ge", "Ge", "Ge", "Ge", "Y", "Ge", "Ge", "Ge", "Y", "Y", "Ir", "Ge", "Y", "Y", "Ir", "Ir", "Y", "Y", "Ir", "Ir", "Y", "Y", "Ir", "Ir", "Y", "Y", "Ir", "Ir", "Y", "Y", "Ir", "Ir"], "cartesian_positions_angstrom": [[-2.274, 6.047, -15.568], [-2.69, 2.672, -15.617], [-5.394, 0.877, -14.37], [-7.272, 5.608, -13.864], [-4.214, 5.441, -13.743], [-0.017, 2.154, -13.754], [-5.305, 3.302, -13.572], [-3.093, 0.776, -13.27], [-2.841, 3.15, -12.747], [-1.86, 5.816, -12.369], [-6.622, 3.637, -11.405], [-5.501, 1.12, -11.461], [-7.674, 6.179, -11.052], [-0.991, 3.848, -11.254], [-4.064, 4.761, -10.849], [-1.849, 1.14, -10.678], [-6.153, 3.43, -8.936], [-4.033, 0.046, -8.765], [-1.984, 3.525, -8.671], [-7.946, 6.864, -8.602], [-4.105, 4.619, -7.816], [-5.99, 1.202, -7.802], [-2.009, 1.148, -7.756], [-7.995, 4.57, -7.744], [-6.02, 1.158, -5.325], [0.0, 4.634, -5.325], [-2.007, 1.158, -5.325], [-4.013, 4.634, -5.325], [-4.013, 2.317, -4.506], [-6.02, 5.793, -4.506], [0.0, 2.317, -4.506], [-2.007, 5.793, -4.506], [-4.013, 2.317, -2.048], [-6.02, 5.793, -2.048], [0.0, 2.317, -2.048], [-2.007, 5.793, -2.048], [-2.007, 3.476, -1.229], [-4.013, 6.951, -1.229], [-6.02, 3.476, -1.229], [0.0, 6.951, -1.229], [-2.007, 3.476, 1.229], [-4.013, 6.951, 1.229], [-6.02, 3.476, 1.229], [0.0, 6.951, 1.229], [0.0, 4.634, 2.048], [-2.007, 1.158, 2.048], [-4.013, 4.634, 2.048], [-6.02, 1.158, 2.048], [0.0, 4.634, 4.506], [-2.007, 1.158, 4.506], [-4.013, 4.634, 4.506], [-6.02, 1.158, 4.506], [-6.02, 5.793, 5.325], [0.0, 2.317, 5.325], [-2.007, 5.793, 5.325], [-4.013, 2.317, 5.325], [-6.004, 5.883, 7.735], [-0.082, 2.365, 7.786], [-2.021, 5.784, 7.807], [-3.972, 2.324, 7.816], [-6.047, 3.477, 8.536], [-0.091, 0.069, 8.686], [-2.022, 3.498, 8.846], [-3.934, 0.017, 8.792], [-6.053, 6.017, 10.585], [-6.092, 2.944, 10.934], [-0.63, 2.888, 11.423], [-0.649, 0.302, 11.388], [-3.436, 1.685, 11.485], [-2.6, 5.126, 11.639], [-4.792, 3.875, 12.795], [-4.827, 6.555, 13.046], [-6.844, 1.613, 13.438], [-7.389, 5.071, 13.481], [-1.608, 3.21, 13.723], [-1.609, 0.088, 13.859], [-3.744, 1.703, 14.955], [-3.495, 5.115, 15.096], [-6.119, 3.504, 15.61], [-6.081, -0.17, 15.573], [-0.568, 1.704, 16.287], [-0.482, 5.204, 16.454], [-2.85, 3.382, 17.273], [-2.823, -0.029, 17.258], [-5.396, 1.649, 17.817], [-5.259, 5.148, 17.855], [-7.789, 3.421, 18.503], [-7.768, -0.011, 18.544], [-2.316, 1.682, 19.512], [-2.06, 5.163, 19.53], [-4.63, 3.306, 20.109], [-4.566, -0.078, 20.112]]}}, {"contact_face": "(110)", "contact_strains_percent": [1.8, -3.1], "area_angstrom2": 97.6, "formula": "Ge116Ir31Y36", "electron_barrier_eV": 0.45, "hole_barrier_eV": 0.2, "interface_energy_J_per_m2": -0.12, "k_mesh": [4, 2, 1], "largest_force_eV_per_angstrom": 0.093, "relaxation_settled": true, "thickest_mixed_layer_angstrom": 0.4, "contact_atoms": 67, "contact_atoms_over_3.6_angstrom_from_the_semiconductors": 34, "structure_from_the_learned_potential": {"lattice_angstrom": [[0.0, 6.951, 0.0], [-14.047, -3.476, 0.0], [-6.672, -4.4, 40.93]], "species": ["Y", "Y", "Y", "Y", "Y", "Y", "Ir", "Ir", "Ir", "Ir", "Ir", "Ir", "Ir", "Ir", "Ir", "Ir", "Ge", "Ge", "Y", "Y", "Y", "Y", "Y", "Y", "Ge", "Ge", "Ge", "Ge", "Ge", "Ge", "Ge", "Ge", "Ge", "Ge", "Ge", "Ge", "Ge", "Ge", "Ge", "Ge", "Ge", "Ge", "Ge", "Ge", "Ge", "Ge", "Ge", "Ge", "Ge", "Ge", "Ge", "Ge", "Ge", "Ge", "Ge", "Ge", "Ge", "Ge", "Ge", "Ge", "Ge", "Ge", "Ge", "Ge", "Ge", "Ge", "Ge", "Ge", "Ge", "Ge", "Ge", "Ge", "Ge", "Ge", "Ge", "Ge", "Ge", "Ge", "Ge", "Ge", "Ge", "Ge", "Ge", "Ge", "Ge", "Ge", "Ge", "Ge", "Ge", "Ge", "Ge", "Ge", "Ge", "Ge", "Ge", "Ge", "Ge", "Ge", "Ge", "Ge", "Ge", "Ge", "Ge", "Ge", "Ge", "Ge", "Ge", "Ge", "Ge", "Ge", "Ge", "Ge", "Ge", "Ge", "Ge", "Ge", "Ge", "Ge", "Ge", "Ge", "Ge", "Ge", "Ge", "Ge", "Ge", "Ge", "Ge", "Ge", "Ge", "Ge", "Ge", "Ge", "Ge", "Ge", "Ge", "Ge", "Y", "Y", "Y", "Y", "Y", "Y", "Ge", "Ge", "Ir", "Ir", "Ir", "Ir", "Ir", "Ir", "Ir", "Ir", "Ir", "Y", "Y", "Y", "Y", "Y", "Y", "Y", "Ir", "Y", "Ir", "Y", "Ir", "Y", "Ir", "Y", "Ir", "Y", "Ir", "Y", "Ir", "Y", "Ir", "Y", "Ir", "Y", "Ir", "Y", "Ir", "Y", "Ir"], "cartesian_positions_angstrom": [[-1.662, 3.95, -16.869], [-1.665, 0.439, -16.868], [-6.318, 3.956, -16.9], [-6.316, 0.434, -16.897], [-10.997, 3.936, -16.815], [-10.995, 0.46, -16.814], [-3.989, 5.672, -16.795], [-13.381, 2.197, -16.739], [-8.635, -1.278, -16.769], [-8.634, 2.196, -16.665], [-4.001, 2.197, -16.659], [-13.377, -1.279, -16.636], [-6.356, -1.283, -14.58], [-1.618, 5.669, -14.563], [-11.04, -1.28, -14.513], [-10.967, 2.196, -14.511], [-1.598, 2.197, -14.486], [-6.363, 2.197, -14.539], [-3.989, 4.005, -14.275], [-13.272, 0.498, -14.229], [-8.732, 3.971, -14.237], [-3.991, 0.395, -14.237], [-8.713, 0.423, -14.224], [-13.291, -3.053, -14.223], [-6.076, -1.234, -12.133], [-1.924, 5.717, -12.122], [-10.238, -1.262, -12.099], [-11.791, 2.216, -12.098], [-7.883, 2.248, -11.904], [-0.129, 2.243, -11.902], [-4.004, 2.252, -11.859], [-8.086, -0.104, -11.129], [-13.956, 3.368, -11.129], [-4.002, -0.108, -11.113], [-9.93, 3.429, -11.063], [-12.112, -0.05, -11.075], [-5.963, 3.47, -11.017], [-2.046, 3.468, -11.01], [-8.043, -0.008, -8.656], [-14.016, 3.469, -8.656], [-4.007, -0.019, -8.648], [-10.018, 3.49, -8.611], [-12.044, 0.014, -8.618], [-6.013, 3.495, -8.581], [-2.0, 3.494, -8.576], [-6.022, 1.156, -7.811], [-1.992, 1.154, -7.81], [-12.03, -2.305, -7.792], [-10.031, 1.169, -7.794], [-8.025, 4.645, -7.776], [-14.035, 1.17, -7.776], [-4.008, 4.637, -7.765], [-8.027, 4.634, -5.325], [-4.013, 4.634, -5.325], [-6.02, 1.158, -5.325], [0.0, 4.634, -5.325], [-2.007, 1.158, -5.325], [-10.033, 1.158, -5.325], [-12.04, -2.317, -5.325], [-6.02, -1.158, -4.506], [-2.007, 5.793, -4.506], [-4.013, 2.317, -4.506], [-12.04, 2.317, -4.506], [0.0, 2.317, -4.506], [-8.027, 2.317, -4.506], [-10.033, -1.158, -4.506], [-6.02, -1.158, -2.048], [-2.007, 5.793, -2.048], [-4.013, 2.317, -2.048], [-12.04, 2.317, -2.048], [0.0, 2.317, -2.048], [-8.027, 2.317, -2.048], [-10.033, -1.158, -2.048], [-4.013, 0.0, -1.229], [0.0, 6.951, -1.229], [-2.007, 3.476, -1.229], [-10.033, 3.476, -1.229], [-12.04, 0.0, -1.229], [-6.02, 3.476, -1.229], [-8.027, 0.0, -1.229], [-4.013, 0.0, 1.229], [0.0, 6.951, 1.229], [-2.007, 3.476, 1.229], [-10.033, 3.476, 1.229], [-12.04, 0.0, 1.229], [-6.02, 3.476, 1.229], [-8.027, 0.0, 1.229], [-2.007, 1.158, 2.048], [-12.04, -2.317, 2.048], [0.0, 4.634, 2.048], [-8.027, 4.634, 2.048], [-10.033, 1.158, 2.048], [-4.013, 4.634, 2.048], [-6.02, 1.158, 2.048], [-2.007, 1.158, 4.506], [-12.04, -2.317, 4.506], [0.0, 4.634, 4.506], [-8.027, 4.634, 4.506], [-10.033, 1.158, 4.506], [-4.013, 4.634, 4.506], [-6.02, 1.158, 4.506], [0.0, 2.317, 5.325], [-10.033, -1.158, 5.325], [-12.04, 2.317, 5.325], [-6.02, -1.158, 5.325], [-8.027, 2.317, 5.325], [-2.007, 5.793, 5.325], [-4.013, 2.317, 5.325], [-8.03, 2.315, 7.775], [-4.023, 2.311, 7.78], [-12.043, 2.317, 7.775], [-0.007, 2.308, 7.78], [-2.022, 5.778, 7.794], [-10.03, -1.167, 7.8], [-6.026, -1.158, 7.817], [-6.029, 3.459, 8.604], [-14.055, 3.464, 8.59], [-12.051, 0.002, 8.594], [-2.019, 3.454, 8.605], [-10.032, 3.456, 8.603], [-4.01, 0.012, 8.658], [-8.036, 0.02, 8.657], [-6.056, 3.487, 11.047], [-13.994, -3.391, 11.036], [-12.068, 0.047, 11.047], [-2.066, 3.507, 11.058], [-10.021, 3.497, 11.054], [-8.054, 0.094, 11.128], [-3.985, 0.104, 11.132], [-4.09, 4.693, 11.896], [-0.088, 4.712, 11.906], [-8.026, 4.687, 11.91], [-11.963, -2.258, 11.946], [-6.013, 1.229, 12.161], [-1.861, 1.234, 12.117], [-10.157, 1.223, 12.135], [-3.633, -0.39, 14.253], [-12.86, -0.5, 14.229], [-12.86, 3.046, 14.25], [-8.259, -0.389, 14.276], [-3.592, 2.95, 14.287], [-8.314, 2.967, 14.338], [-1.171, 4.768, 14.396], [-5.931, 4.734, 14.656], [-1.19, 1.264, 14.532], [-5.982, 1.308, 14.624], [-10.64, 1.267, 14.575], [-8.224, 4.754, 16.671], [-3.677, 4.751, 16.654], [-12.974, 1.274, 16.658], [-12.996, -2.203, 16.699], [-3.624, 1.282, 16.79], [-8.302, 1.275, 16.812], [-1.284, 3.0, 16.828], [-10.61, -0.503, 16.826], [-1.293, 6.498, 16.836], [-5.949, -0.423, 16.959], [-10.621, 3.027, 16.858], [-5.953, 2.985, 16.979], [-12.999, 3.006, 19.206], [-10.642, 1.27, 19.218], [-3.616, -0.47, 19.272], [-1.282, 4.749, 19.246], [-8.307, -0.471, 19.266], [-5.96, 4.754, 19.365], [-12.995, -0.462, 19.197], [-10.663, -2.201, 19.246], [-3.614, 3.017, 19.274], [-1.303, 1.275, 19.262], [-8.307, 3.014, 19.276], [-5.965, 1.272, 19.376], [-1.289, 6.486, 21.695], [-12.99, 1.272, 21.592], [-5.964, -0.469, 21.744], [-3.614, 4.75, 21.687], [-10.665, -0.47, 21.667], [-8.321, 4.749, 21.68], [-1.287, 3.008, 21.694], [-13.014, -2.203, 21.625], [-5.963, 3.014, 21.745], [-3.632, 1.273, 21.69], [-10.665, 3.012, 21.669], [-8.329, 1.272, 21.649]]}, "structure_relaxed_in_r2scan": {"lattice_angstrom": [[0.0, 6.951, 0.0], [-14.047, -3.476, 0.0], [-6.645, -4.387, 40.858]], "species": ["Y", "Y", "Y", "Y", "Y", "Y", "Ir", "Ir", "Ir", "Ir", "Ir", "Ir", "Ir", "Ir", "Ir", "Ir", "Ge", "Ge", "Y", "Y", "Y", "Y", "Y", "Y", "Ge", "Ge", "Ge", "Ge", "Ge", "Ge", "Ge", "Ge", "Ge", "Ge", "Ge", "Ge", "Ge", "Ge", "Ge", "Ge", "Ge", "Ge", "Ge", "Ge", "Ge", "Ge", "Ge", "Ge", "Ge", "Ge", "Ge", "Ge", "Ge", "Ge", "Ge", "Ge", "Ge", "Ge", "Ge", "Ge", "Ge", "Ge", "Ge", "Ge", "Ge", "Ge", "Ge", "Ge", "Ge", "Ge", "Ge", "Ge", "Ge", "Ge", "Ge", "Ge", "Ge", "Ge", "Ge", "Ge", "Ge", "Ge", "Ge", "Ge", "Ge", "Ge", "Ge", "Ge", "Ge", "Ge", "Ge", "Ge", "Ge", "Ge", "Ge", "Ge", "Ge", "Ge", "Ge", "Ge", "Ge", "Ge", "Ge", "Ge", "Ge", "Ge", "Ge", "Ge", "Ge", "Ge", "Ge", "Ge", "Ge", "Ge", "Ge", "Ge", "Ge", "Ge", "Ge", "Ge", "Ge", "Ge", "Ge", "Ge", "Ge", "Ge", "Ge", "Ge", "Ge", "Ge", "Ge", "Ge", "Ge", "Ge", "Ge", "Ge", "Y", "Y", "Y", "Y", "Y", "Y", "Ge", "Ge", "Ir", "Ir", "Ir", "Ir", "Ir", "Ir", "Ir", "Ir", "Ir", "Y", "Y", "Y", "Y", "Y", "Y", "Y", "Ir", "Y", "Ir", "Y", "Ir", "Y", "Ir", "Y", "Ir", "Y", "Ir", "Y", "Ir", "Y", "Ir", "Y", "Ir", "Y", "Ir", "Y", "Ir", "Y", "Ir"], "cartesian_positions_angstrom": [[-1.695, 3.932, -16.819], [-1.702, 0.431, -16.785], [-6.346, 3.936, -16.828], [-6.338, 0.432, -16.802], [-11.031, 3.925, -16.762], [-11.022, 0.453, -16.76], [-4.023, 5.661, -16.769], [-13.408, 2.184, -16.707], [-8.662, -1.288, -16.744], [-8.679, 2.19, -16.666], [-4.026, 2.185, -16.751], [-13.391, -1.287, -16.646], [-6.406, -1.315, -14.543], [-1.625, 5.626, -14.541], [-11.076, -1.282, -14.469], [-10.971, 2.195, -14.472], [-1.608, 2.227, -14.407], [-6.397, 2.218, -14.42], [-4.014, 3.988, -14.251], [-13.296, 0.496, -14.197], [-8.755, 3.965, -14.203], [-4.005, 0.403, -14.194], [-8.708, 0.42, -14.197], [-13.348, -3.064, -14.198], [-6.069, -1.224, -12.117], [-1.931, 5.726, -12.117], [-10.249, -1.247, -12.077], [-11.792, 2.229, -12.081], [-7.863, 2.251, -11.886], [-0.136, 2.248, -11.886], [-4.003, 2.264, -11.828], [-8.082, -0.111, -11.115], [-13.964, 3.362, -11.114], [-4.0, -0.106, -11.089], [-9.926, 3.432, -11.058], [-12.119, -0.042, -11.06], [-5.955, 3.482, -11.005], [-2.046, 3.482, -11.007], [-8.045, 0.006, -8.631], [-14.015, 3.482, -8.631], [-4.008, -0.001, -8.617], [-10.003, 3.504, -8.594], [-12.06, 0.029, -8.595], [-6.007, 3.502, -8.565], [-2.008, 3.501, -8.566], [-6.023, 1.161, -7.807], [-1.992, 1.161, -7.807], [-12.025, -2.3, -7.793], [-10.037, 1.174, -7.794], [-8.012, 4.651, -7.77], [-14.05, 1.176, -7.77], [-4.007, 4.644, -7.761], [-8.027, 4.634, -5.325], [-4.013, 4.634, -5.325], [-6.02, 1.158, -5.325], [0.0, 4.634, -5.325], [-2.007, 1.158, -5.325], [-10.033, 1.158, -5.325], [-12.04, -2.317, -5.325], [-6.02, -1.158, -4.506], [-2.007, 5.793, -4.506], [-4.013, 2.317, -4.506], [-12.04, 2.317, -4.506], [0.0, 2.317, -4.506], [-8.027, 2.317, -4.506], [-10.033, -1.158, -4.506], [-6.02, -1.158, -2.048], [-2.007, 5.793, -2.048], [-4.013, 2.317, -2.048], [-12.04, 2.317, -2.048], [0.0, 2.317, -2.048], [-8.027, 2.317, -2.048], [-10.033, -1.158, -2.048], [-4.013, 0.0, -1.229], [0.0, 6.951, -1.229], [-2.007, 3.476, -1.229], [-10.033, 3.476, -1.229], [-12.04, 0.0, -1.229], [-6.02, 3.476, -1.229], [-8.027, 0.0, -1.229], [-4.013, 0.0, 1.229], [0.0, 6.951, 1.229], [-2.007, 3.476, 1.229], [-10.033, 3.476, 1.229], [-12.04, 0.0, 1.229], [-6.02, 3.476, 1.229], [-8.027, 0.0, 1.229], [-2.007, 1.158, 2.048], [-12.04, -2.317, 2.048], [0.0, 4.634, 2.048], [-8.027, 4.634, 2.048], [-10.033, 1.158, 2.048], [-4.013, 4.634, 2.048], [-6.02, 1.158, 2.048], [-2.007, 1.158, 4.506], [-12.04, -2.317, 4.506], [0.0, 4.634, 4.506], [-8.027, 4.634, 4.506], [-10.033, 1.158, 4.506], [-4.013, 4.634, 4.506], [-6.02, 1.158, 4.506], [0.0, 2.317, 5.325], [-10.033, -1.158, 5.325], [-12.04, 2.317, 5.325], [-6.02, -1.158, 5.325], [-8.027, 2.317, 5.325], [-2.007, 5.793, 5.325], [-4.013, 2.317, 5.325], [-8.03, 2.312, 7.774], [-4.027, 2.308, 7.776], [-12.038, 2.31, 7.772], [-0.015, 2.304, 7.776], [-2.016, 5.778, 7.793], [-10.034, -1.169, 7.808], [-6.022, -1.162, 7.814], [-6.029, 3.454, 8.595], [-14.045, 3.454, 8.573], [-12.062, -0.008, 8.582], [-2.023, 3.446, 8.589], [-10.031, 3.445, 8.601], [-4.006, 0.001, 8.633], [-8.03, 0.008, 8.634], [-6.039, 3.478, 11.045], [-13.985, -3.394, 11.023], [-12.06, 0.045, 11.046], [-2.064, 3.472, 11.046], [-10.005, 3.494, 11.061], [-8.027, 0.089, 11.113], [-3.977, 0.094, 11.116], [-4.065, 4.676, 11.878], [-0.1, 4.701, 11.892], [-8.003, 4.681, 11.899], [-11.953, -2.266, 11.932], [-5.988, 1.234, 12.154], [-1.853, 1.197, 12.112], [-10.135, 1.195, 12.118], [-3.706, -0.402, 14.21], [-12.914, -0.521, 14.181], [-12.879, 3.058, 14.198], [-8.134, -0.379, 14.223], [-3.512, 2.964, 14.258], [-8.338, 3.001, 14.31], [-1.164, 4.81, 14.317], [-5.914, 4.621, 14.577], [-1.164, 1.222, 14.512], [-5.983, 1.433, 14.599], [-10.653, 1.26, 14.525], [-8.246, 4.749, 16.734], [-3.678, 4.739, 16.747], [-12.96, 1.272, 16.65], [-12.997, -2.21, 16.69], [-3.633, 1.292, 16.768], [-8.29, 1.288, 16.772], [-1.282, 3.005, 16.764], [-10.609, -0.504, 16.747], [-1.318, 6.489, 16.773], [-5.946, -0.414, 16.866], [-10.64, 3.032, 16.807], [-5.952, 3.001, 16.97], [-13.017, 3.01, 19.165], [-10.66, 1.269, 19.167], [-3.623, -0.462, 19.248], [-1.293, 4.748, 19.215], [-8.309, -0.46, 19.218], [-5.968, 4.765, 19.332], [-13.005, -0.462, 19.153], [-10.663, -2.196, 19.197], [-3.613, 3.014, 19.26], [-1.299, 1.277, 19.218], [-8.32, 3.013, 19.242], [-5.969, 1.268, 19.334], [-1.284, 6.491, 21.674], [-13.0, 1.275, 21.582], [-5.974, -0.463, 21.716], [-3.626, 4.752, 21.669], [-10.67, -0.459, 21.619], [-8.328, 4.749, 21.637], [-1.286, 3.011, 21.671], [-13.005, -2.2, 21.597], [-5.98, 3.013, 21.722], [-3.633, 1.274, 21.673], [-10.674, 3.008, 21.63], [-8.328, 1.276, 21.628]]}}, {"contact_face": "(100)", "contact_strains_percent": [1.8, -2.1], "area_angstrom2": 69.7, "formula": "Ge81Ir24Y29", "electron_barrier_eV": 0.5, "hole_barrier_eV": 0.15, "interface_energy_J_per_m2": -0.06, "k_mesh": [4, 4, 1], "largest_force_eV_per_angstrom": 0.058, "relaxation_settled": true, "thickest_mixed_layer_angstrom": 0.2, "contact_atoms": 53, "contact_atoms_over_3.6_angstrom_from_the_semiconductors": 39, "structure_from_the_learned_potential": {"lattice_angstrom": [[0.0, 6.951, 0.0], [-10.033, -3.476, 0.0], [-2.012, -0.478, 42.564]], "species": ["Ir", "Ir", "Ir", "Ir", "Ir", "Ir", "Y", "Y", "Y", "Y", "Y", "Y", "Ge", "Ge", "Ge", "Ge", "Ge", "Ge", "Ge", "Ge", "Ge", "Ge", "Ge", "Ge", "Ge", "Ge", "Ge", "Ge", "Ge", "Ge", "Ge", "Ge", "Ge", "Ge", "Ge", "Ge", "Ge", "Ge", "Ge", "Ge", "Ge", "Ge", "Ge", "Ge", "Ge", "Ge", "Ge", "Ge", "Ge", "Ge", "Ge", "Ge", "Ge", "Ge", "Ge", "Ge", "Ge", "Ge", "Ge", "Ge", "Ge", "Ge", "Ge", "Ge", "Ge", "Ge", "Ge", "Ge", "Ge", "Ge", "Ge", "Ge", "Ge", "Ge", "Ge", "Ge", "Ge", "Ge", "Ge", "Ge", "Ge", "Ge", "Ge", "Ge", "Ge", "Ge", "Ge", "Ge", "Ge", "Ge", "Ge", "Ge", "Y", "Y", "Y", "Y", "Y", "Ge", "Ir", "Ir", "Ir", "Ir", "Ir", "Ir", "Y", "Y", "Y", "Y", "Y", "Y", "Ir", "Ir", "Ir", "Ir", "Ir", "Ir", "Y", "Y", "Y", "Y", "Y", "Y", "Ir", "Ir", "Ir", "Ir", "Ir", "Ir", "Y", "Y", "Y", "Y", "Y", "Y"], "cartesian_positions_angstrom": [[-3.659, 2.141, -16.122], [-0.35, 2.14, -16.123], [-6.991, 2.138, -16.087], [-7.048, -1.337, -16.086], [-0.316, 5.601, -16.041], [-3.686, 5.601, -16.039], [-2.0, 0.376, -14.486], [-8.715, 3.885, -14.476], [-5.32, 0.409, -14.473], [-8.667, 0.403, -14.432], [-5.368, 3.878, -14.432], [-2.0, 3.849, -14.399], [-3.974, 2.262, -12.093], [-0.008, 2.262, -12.092], [-7.957, 2.254, -12.018], [-6.058, -1.224, -12.013], [-1.991, 5.703, -11.967], [-4.014, -0.06, -11.11], [-10.003, 3.415, -11.109], [-8.043, -0.06, -11.068], [-5.972, 3.413, -11.065], [-1.99, 3.384, -11.06], [-4.015, 0.017, -8.639], [-10.017, -3.459, -8.638], [-8.034, 0.003, -8.608], [-5.999, 3.478, -8.606], [-2.0, 3.463, -8.601], [-10.033, 1.176, -7.793], [-4.002, 4.652, -7.793], [-8.016, -2.315, -7.787], [-6.018, 1.16, -7.787], [-2.0, 1.148, -7.785], [-8.027, -2.317, -5.325], [-4.013, 4.634, -5.325], [-6.02, 1.158, -5.325], [0.0, 4.634, -5.325], [-2.007, 1.158, -5.325], [-6.02, -1.158, -4.506], [-2.007, 5.793, -4.506], [-4.013, 2.317, -4.506], [-8.027, 2.317, -4.506], [0.0, 2.317, -4.506], [-6.02, -1.158, -2.048], [-2.007, 5.793, -2.048], [-4.013, 2.317, -2.048], [-8.027, 2.317, -2.048], [0.0, 2.317, -2.048], [-4.013, 0.0, -1.229], [0.0, 6.951, -1.229], [-2.007, 3.476, -1.229], [-6.02, 3.476, -1.229], [-8.027, 0.0, -1.229], [-4.013, 0.0, 1.229], [0.0, 6.951, 1.229], [-2.007, 3.476, 1.229], [-6.02, 3.476, 1.229], [-8.027, 0.0, 1.229], [-2.007, 1.158, 2.048], [-8.027, -2.317, 2.048], [0.0, 4.634, 2.048], [-4.013, 4.634, 2.048], [-6.02, 1.158, 2.048], [-2.007, 1.158, 4.506], [-8.027, -2.317, 4.506], [0.0, 4.634, 4.506], [-4.013, 4.634, 4.506], [-6.02, 1.158, 4.506], [0.0, 2.317, 5.325], [-6.02, -1.158, 5.325], [-8.027, 2.317, 5.325], [-2.007, 5.793, 5.325], [-4.013, 2.317, 5.325], [-8.023, 2.322, 7.779], [-0.016, 2.322, 7.779], [-2.023, 5.781, 7.79], [-6.015, -1.169, 7.79], [-4.019, 2.312, 7.801], [-0.011, 6.949, 8.568], [-8.029, -0.002, 8.569], [-2.017, 3.472, 8.641], [-6.023, 3.472, 8.639], [-4.02, -0.006, 8.646], [-0.024, 0.046, 11.011], [-8.024, 0.046, 11.013], [-1.998, 3.507, 11.109], [-6.051, 3.508, 11.106], [-4.025, -0.005, 11.124], [-9.98, 1.232, 11.983], [-8.103, -2.245, 11.982], [-6.054, 1.188, 12.025], [-1.996, 1.186, 12.025], [-4.026, 4.556, 12.13], [-4.025, 0.065, 14.274], [-0.505, 6.783, 14.353], [-6.986, 3.285, 14.357], [-7.544, -0.168, 14.355], [-1.059, 3.286, 14.36], [-4.021, 3.582, 14.866], [-2.379, 5.192, 15.998], [-5.672, -1.761, 15.996], [-8.985, 1.648, 16.022], [-9.102, -1.827, 16.022], [-2.424, 1.599, 16.118], [-5.634, 1.595, 16.119], [-4.024, 3.396, 17.872], [-7.365, 3.404, 17.794], [-0.655, -0.07, 17.814], [-4.023, -0.084, 17.836], [-7.392, -0.071, 17.816], [-0.682, 3.403, 17.795], [-2.343, 1.663, 19.548], [-5.7, 1.664, 19.548], [-9.034, 1.66, 19.54], [-2.337, 5.136, 19.54], [-5.707, -1.816, 19.541], [-9.042, -1.817, 19.541], [-4.018, 3.398, 21.27], [-7.363, 3.398, 21.254], [-0.672, -0.077, 21.255], [-4.018, -0.078, 21.258], [-7.365, -0.077, 21.255], [-0.673, 3.398, 21.254], [-2.346, 1.66, 22.972], [-5.688, 1.66, 22.973], [-9.032, 1.66, 22.98], [-2.343, 5.133, 22.987], [-5.691, -1.818, 22.987], [-9.036, -1.816, 22.98], [-4.014, 3.394, 24.704], [-7.359, 3.395, 24.695], [-0.672, -0.078, 24.686], [-4.014, -0.08, 24.684], [-7.356, -0.078, 24.687], [-0.669, 3.395, 24.694]]}, "structure_relaxed_in_r2scan": {"lattice_angstrom": [[0.0, 6.951, 0.0], [-10.033, -3.476, 0.0], [-2.026, -0.491, 42.588]], "species": ["Ir", "Ir", "Ir", "Ir", "Ir", "Ir", "Y", "Y", "Y", "Y", "Y", "Y", "Ge", "Ge", "Ge", "Ge", "Ge", "Ge", "Ge", "Ge", "Ge", "Ge", "Ge", "Ge", "Ge", "Ge", "Ge", "Ge", "Ge", "Ge", "Ge", "Ge", "Ge", "Ge", "Ge", "Ge", "Ge", "Ge", "Ge", "Ge", "Ge", "Ge", "Ge", "Ge", "Ge", "Ge", "Ge", "Ge", "Ge", "Ge", "Ge", "Ge", "Ge", "Ge", "Ge", "Ge", "Ge", "Ge", "Ge", "Ge", "Ge", "Ge", "Ge", "Ge", "Ge", "Ge", "Ge", "Ge", "Ge", "Ge", "Ge", "Ge", "Ge", "Ge", "Ge", "Ge", "Ge", "Ge", "Ge", "Ge", "Ge", "Ge", "Ge", "Ge", "Ge", "Ge", "Ge", "Ge", "Ge", "Ge", "Ge", "Ge", "Y", "Y", "Y", "Y", "Y", "Ge", "Ir", "Ir", "Ir", "Ir", "Ir", "Ir", "Y", "Y", "Y", "Y", "Y", "Y", "Ir", "Ir", "Ir", "Ir", "Ir", "Ir", "Y", "Y", "Y", "Y", "Y", "Y", "Ir", "Ir", "Ir", "Ir", "Ir", "Ir", "Y", "Y", "Y", "Y", "Y", "Y"], "cartesian_positions_angstrom": [[-3.649, 2.128, -16.108], [-0.337, 2.126, -16.108], [-6.985, 2.122, -16.076], [-7.033, -1.355, -16.079], [-0.312, 5.581, -16.043], [-3.672, 5.582, -16.049], [-1.994, 0.349, -14.466], [-8.72, 3.869, -14.451], [-5.301, 0.392, -14.458], [-8.645, 0.396, -14.407], [-5.367, 3.87, -14.408], [-1.988, 3.832, -14.368], [-3.999, 2.285, -12.052], [-0.016, 2.288, -12.052], [-8.012, 2.276, -11.991], [-6.04, -1.198, -11.995], [-2.008, 5.735, -11.955], [-4.015, -0.046, -11.066], [-10.031, 3.43, -11.065], [-8.034, -0.049, -11.054], [-6.011, 3.426, -11.056], [-2.005, 3.417, -11.041], [-4.017, 0.019, -8.604], [-10.032, -3.456, -8.604], [-8.031, 0.004, -8.594], [-6.015, 3.48, -8.596], [-2.007, 3.47, -8.584], [-10.032, 1.167, -7.792], [-4.011, 4.642, -7.792], [-8.023, -2.318, -7.785], [-6.02, 1.159, -7.785], [-2.006, 1.152, -7.778], [-8.027, -2.317, -5.325], [-4.013, 4.634, -5.325], [-6.02, 1.158, -5.325], [0.0, 4.634, -5.325], [-2.007, 1.158, -5.325], [-6.02, -1.158, -4.506], [-2.007, 5.793, -4.506], [-4.013, 2.317, -4.506], [-8.027, 2.317, -4.506], [0.0, 2.317, -4.506], [-6.02, -1.158, -2.048], [-2.007, 5.793, -2.048], [-4.013, 2.317, -2.048], [-8.027, 2.317, -2.048], [0.0, 2.317, -2.048], [-4.013, 0.0, -1.229], [0.0, 6.951, -1.229], [-2.007, 3.476, -1.229], [-6.02, 3.476, -1.229], [-8.027, 0.0, -1.229], [-4.013, 0.0, 1.229], [0.0, 6.951, 1.229], [-2.007, 3.476, 1.229], [-6.02, 3.476, 1.229], [-8.027, 0.0, 1.229], [-2.007, 1.158, 2.048], [-8.027, -2.317, 2.048], [0.0, 4.634, 2.048], [-4.013, 4.634, 2.048], [-6.02, 1.158, 2.048], [-2.007, 1.158, 4.506], [-8.027, -2.317, 4.506], [0.0, 4.634, 4.506], [-4.013, 4.634, 4.506], [-6.02, 1.158, 4.506], [0.0, 2.317, 5.325], [-6.02, -1.158, 5.325], [-8.027, 2.317, 5.325], [-2.007, 5.793, 5.325], [-4.013, 2.317, 5.325], [-8.024, 2.333, 7.788], [-0.008, 2.332, 7.788], [-2.01, 5.807, 7.786], [-6.023, -1.144, 7.786], [-4.016, 2.348, 7.78], [-0.001, 6.957, 8.593], [-8.029, 0.007, 8.588], [-2.009, 3.491, 8.612], [-6.019, 3.491, 8.613], [-4.015, 0.032, 8.576], [-0.007, 0.031, 11.046], [-8.028, 0.032, 11.041], [-1.989, 3.536, 11.073], [-6.043, 3.537, 11.075], [-4.02, 0.097, 11.027], [-9.991, 1.185, 12.017], [-8.068, -2.285, 12.013], [-6.04, 1.206, 11.995], [-1.995, 1.207, 11.993], [-4.013, 4.732, 11.961], [-4.021, 0.421, 14.282], [-0.473, 6.72, 14.357], [-6.867, 3.183, 14.384], [-7.574, -0.227, 14.356], [-1.188, 3.181, 14.384], [-4.027, 4.18, 14.446], [-2.356, 5.181, 16.001], [-5.691, -1.777, 16.011], [-8.976, 1.622, 16.057], [-9.087, -1.865, 16.054], [-2.273, 1.439, 16.221], [-5.767, 1.44, 16.221], [-4.016, 3.324, 17.683], [-7.36, 3.361, 17.816], [-0.626, -0.128, 17.848], [-4.023, -0.149, 17.847], [-7.416, -0.13, 17.852], [-0.675, 3.363, 17.812], [-2.35, 1.631, 19.533], [-5.688, 1.634, 19.536], [-9.042, 1.615, 19.582], [-2.341, 5.086, 19.524], [-5.696, -1.865, 19.528], [-9.034, -1.861, 19.582], [-4.019, 3.357, 21.217], [-7.356, 3.359, 21.259], [-0.682, -0.114, 21.263], [-4.019, -0.114, 21.246], [-7.358, -0.112, 21.265], [-0.683, 3.358, 21.259], [-2.35, 1.628, 23.0], [-5.687, 1.629, 23.001], [-9.038, 1.63, 23.011], [-2.352, 5.095, 23.004], [-5.685, -1.855, 23.003], [-9.035, -1.85, 23.01], [-4.017, 3.361, 24.699], [-7.364, 3.365, 24.7], [-0.68, -0.11, 24.69], [-4.019, -0.11, 24.68], [-7.36, -0.108, 24.686], [-0.672, 3.364, 24.698]]}}, {"contact_face": "(110)", "contact_strains_percent": [3.9, 1.8], "area_angstrom2": 69.7, "formula": "Ge76Ir19Y24", "electron_barrier_eV": 0.36, "hole_barrier_eV": 0.3, "interface_energy_J_per_m2": -0.06, "rough_electron_barriers_at_the_semiconductors_upper_and_lower_faces_from_the_field_in_its_middle_eV": [0.28, 0.43], "k_mesh": [4, 4, 1], "largest_force_eV_per_angstrom": 0.101, "relaxation_settled": true, "thickest_mixed_layer_angstrom": 1.2, "contact_atoms": 43, "contact_atoms_over_3.6_angstrom_from_the_semiconductors": 18, "structure_from_the_learned_potential": {"lattice_angstrom": [[0.0, 6.951, 0.0], [-10.033, -3.476, 0.0], [3.677, 1.498, 37.706]], "species": ["Y", "Y", "Y", "Y", "Ir", "Ir", "Ir", "Ir", "Ir", "Ir", "Y", "Y", "Ge", "Ge", "Y", "Y", "Ge", "Ge", "Ge", "Ge", "Ge", "Ge", "Ge", "Ge", "Ge", "Ge", "Ge", "Ge", "Ge", "Ge", "Ge", "Ge", "Ge", "Ge", "Ge", "Ge", "Ge", "Ge", "Ge", "Ge", "Ge", "Ge", "Ge", "Ge", "Ge", "Ge", "Ge", "Ge", "Ge", "Ge", "Ge", "Ge", "Ge", "Ge", "Ge", "Ge", "Ge", "Ge", "Ge", "Ge", "Ge", "Ge", "Ge", "Ge", "Ge", "Ge", "Ge", "Ge", "Ge", "Ge", "Ge", "Ge", "Ge", "Ge", "Ge", "Ge", "Ge", "Ge", "Ge", "Ge", "Ge", "Ge", "Ge", "Ge", "Ge", "Ge", "Y", "Y", "Ge", "Y", "Y", "Ge", "Ge", "Ge", "Ir", "Ir", "Ir", "Ir", "Y", "Y", "Y", "Ir", "Y", "Y", "Ir", "Y", "Ir", "Y", "Ir", "Y", "Ir", "Y", "Ir", "Y", "Ir", "Y", "Ir", "Y", "Ir"], "cartesian_positions_angstrom": [[-6.343, 3.933, -16.846], [-6.349, 0.426, -16.822], [-1.311, 3.952, -16.786], [-1.333, 0.438, -16.794], [-3.857, -1.287, -16.708], [-3.9, 2.183, -16.645], [-8.853, 2.188, -16.639], [-8.857, -1.292, -16.634], [-6.349, -1.316, -14.552], [-1.189, 5.67, -14.532], [-3.784, 3.985, -14.369], [-3.815, 0.402, -14.325], [-6.275, 2.213, -14.394], [-1.22, 2.199, -14.347], [-8.806, -3.036, -14.295], [-8.758, 0.455, -14.28], [-1.91, 5.712, -12.156], [-6.036, -1.249, -12.129], [-0.073, 2.249, -11.934], [-4.064, 2.25, -11.916], [-7.897, 2.257, -11.91], [-3.991, -0.109, -11.146], [-10.006, 3.39, -11.097], [-7.994, -0.078, -11.09], [-2.051, 3.454, -11.076], [-5.979, 3.474, -10.992], [-3.996, -0.014, -8.666], [-10.027, 3.484, -8.63], [-8.031, 0.001, -8.623], [-2.003, 3.493, -8.618], [-6.012, 3.491, -8.561], [-2.006, 1.169, -7.804], [-6.005, 1.151, -7.804], [-10.031, 1.172, -7.789], [-8.03, -2.311, -7.778], [-4.0, 4.642, -7.775], [-8.027, -2.317, -5.325], [-4.013, 4.634, -5.325], [-6.02, 1.158, -5.325], [0.0, 4.634, -5.325], [-2.007, 1.158, -5.325], [-6.02, -1.158, -4.506], [-2.007, 5.793, -4.506], [-4.013, 2.317, -4.506], [-8.027, 2.317, -4.506], [0.0, 2.317, -4.506], [-6.02, -1.158, -2.048], [-2.007, 5.793, -2.048], [-4.013, 2.317, -2.048], [-8.027, 2.317, -2.048], [0.0, 2.317, -2.048], [-4.013, 0.0, -1.229], [0.0, 6.951, -1.229], [-2.007, 3.476, -1.229], [-6.02, 3.476, -1.229], [-8.027, 0.0, -1.229], [-4.013, 0.0, 1.229], [0.0, 6.951, 1.229], [-2.007, 3.476, 1.229], [-6.02, 3.476, 1.229], [-8.027, 0.0, 1.229], [-2.007, 1.158, 2.048], [-8.027, -2.317, 2.048], [0.0, 4.634, 2.048], [-4.013, 4.634, 2.048], [-6.02, 1.158, 2.048], [-2.007, 1.158, 4.506], [-8.027, -2.317, 4.506], [0.0, 4.634, 4.506], [-4.013, 4.634, 4.506], [-6.02, 1.158, 4.506], [0.0, 2.317, 5.325], [-6.02, -1.158, 5.325], [-8.027, 2.317, 5.325], [-2.007, 5.793, 5.325], [-4.013, 2.317, 5.325], [-0.078, 2.351, 7.741], [-8.024, 2.337, 7.79], [-2.016, 5.795, 7.804], [-4.026, 2.412, 7.824], [-6.057, -1.058, 7.803], [-10.026, -3.424, 8.609], [-6.044, 3.635, 8.686], [-2.002, 3.498, 8.743], [-8.157, -0.037, 8.743], [-3.988, 0.043, 8.752], [-6.356, 1.479, 10.467], [-1.641, 5.245, 11.175], [-9.716, -3.022, 11.045], [-2.228, 1.88, 11.289], [-6.964, -2.037, 11.416], [-9.061, 0.154, 11.481], [-4.225, -0.288, 11.438], [-4.203, 3.877, 11.663], [-8.22, 2.398, 12.175], [-7.542, -0.066, 13.53], [-2.49, 0.073, 13.55], [-2.47, 3.627, 13.642], [-5.19, 1.953, 13.767], [-9.972, -1.691, 13.832], [-4.965, -1.496, 14.058], [-7.311, 3.855, 14.074], [-0.094, 5.284, 14.068], [-7.629, 1.984, 16.237], [-5.162, 0.291, 16.246], [-2.615, 5.388, 16.245], [-0.201, 3.597, 16.257], [-7.648, -1.44, 16.299], [-5.136, 3.661, 16.26], [-2.648, 1.893, 16.088], [-0.153, 0.202, 16.252], [-0.146, 5.406, 18.608], [-7.691, 0.242, 18.615], [-5.167, -1.525, 18.612], [-2.716, 3.65, 18.534], [-0.183, 1.937, 18.607], [-7.699, 3.682, 18.582], [-5.16, 1.948, 18.613], [-2.674, 0.216, 18.516]]}, "structure_relaxed_in_r2scan": {"lattice_angstrom": [[0.0, 6.951, 0.0], [-10.033, -3.476, 0.0], [3.652, 1.52, 37.681]], "species": ["Y", "Y", "Y", "Y", "Ir", "Ir", "Ir", "Ir", "Ir", "Ir", "Y", "Y", "Ge", "Ge", "Y", "Y", "Ge", "Ge", "Ge", "Ge", "Ge", "Ge", "Ge", "Ge", "Ge", "Ge", "Ge", "Ge", "Ge", "Ge", "Ge", "Ge", "Ge", "Ge", "Ge", "Ge", "Ge", "Ge", "Ge", "Ge", "Ge", "Ge", "Ge", "Ge", "Ge", "Ge", "Ge", "Ge", "Ge", "Ge", "Ge", "Ge", "Ge", "Ge", "Ge", "Ge", "Ge", "Ge", "Ge", "Ge", "Ge", "Ge", "Ge", "Ge", "Ge", "Ge", "Ge", "Ge", "Ge", "Ge", "Ge", "Ge", "Ge", "Ge", "Ge", "Ge", "Ge", "Ge", "Ge", "Ge", "Ge", "Ge", "Ge", "Ge", "Ge", "Ge", "Y", "Y", "Ge", "Y", "Y", "Ge", "Ge", "Ge", "Ir", "Ir", "Ir", "Ir", "Y", "Y", "Y", "Ir", "Y", "Y", "Ir", "Y", "Ir", "Y", "Ir", "Y", "Ir", "Y", "Ir", "Y", "Ir", "Y", "Ir", "Y", "Ir"], "cartesian_positions_angstrom": [[-6.36, 3.914, -16.805], [-6.354, 0.429, -16.738], [-1.32, 3.922, -16.734], [-1.361, 0.441, -16.705], [-3.877, -1.28, -16.671], [-3.889, 2.172, -16.675], [-8.892, 2.184, -16.632], [-8.844, -1.303, -16.65], [-6.442, -1.371, -14.539], [-1.188, 5.623, -14.516], [-3.818, 3.976, -14.342], [-3.864, 0.43, -14.27], [-6.357, 2.286, -14.338], [-1.271, 2.244, -14.263], [-8.893, -3.035, -14.257], [-8.771, 0.452, -14.242], [-1.894, 5.717, -12.161], [-6.011, -1.24, -12.15], [-0.08, 2.27, -11.928], [-4.019, 2.264, -11.881], [-7.871, 2.272, -11.91], [-3.972, -0.11, -11.134], [-9.996, 3.396, -11.102], [-7.969, -0.077, -11.104], [-2.035, 3.475, -11.048], [-5.949, 3.481, -11.01], [-3.992, -0.002, -8.643], [-10.01, 3.487, -8.618], [-8.029, 0.01, -8.618], [-2.005, 3.498, -8.591], [-6.007, 3.502, -8.568], [-1.994, 1.164, -7.804], [-6.004, 1.161, -7.81], [-10.028, 1.169, -7.789], [-8.018, -2.306, -7.782], [-4.0, 4.646, -7.772], [-8.027, -2.317, -5.325], [-4.013, 4.634, -5.325], [-6.02, 1.158, -5.325], [0.0, 4.634, -5.325], [-2.007, 1.158, -5.325], [-6.02, -1.158, -4.506], [-2.007, 5.793, -4.506], [-4.013, 2.317, -4.506], [-8.027, 2.317, -4.506], [0.0, 2.317, -4.506], [-6.02, -1.158, -2.048], [-2.007, 5.793, -2.048], [-4.013, 2.317, -2.048], [-8.027, 2.317, -2.048], [0.0, 2.317, -2.048], [-4.013, 0.0, -1.229], [0.0, 6.951, -1.229], [-2.007, 3.476, -1.229], [-6.02, 3.476, -1.229], [-8.027, 0.0, -1.229], [-4.013, 0.0, 1.229], [0.0, 6.951, 1.229], [-2.007, 3.476, 1.229], [-6.02, 3.476, 1.229], [-8.027, 0.0, 1.229], [-2.007, 1.158, 2.048], [-8.027, -2.317, 2.048], [0.0, 4.634, 2.048], [-4.013, 4.634, 2.048], [-6.02, 1.158, 2.048], [-2.007, 1.158, 4.506], [-8.027, -2.317, 4.506], [0.0, 4.634, 4.506], [-4.013, 4.634, 4.506], [-6.02, 1.158, 4.506], [0.0, 2.317, 5.325], [-6.02, -1.158, 5.325], [-8.027, 2.317, 5.325], [-2.007, 5.793, 5.325], [-4.013, 2.317, 5.325], [-0.078, 2.336, 7.738], [-8.011, 2.313, 7.775], [-2.021, 5.771, 7.803], [-4.035, 2.389, 7.828], [-6.058, -1.092, 7.798], [-10.006, -3.454, 8.57], [-6.045, 3.591, 8.685], [-2.008, 3.455, 8.745], [-8.148, -0.068, 8.742], [-4.004, 0.009, 8.742], [-6.388, 1.439, 10.478], [-1.534, 5.255, 11.065], [-9.636, -2.996, 10.96], [-2.18, 1.897, 11.317], [-6.924, -2.05, 11.415], [-9.048, 0.138, 11.513], [-4.169, -0.34, 11.394], [-4.106, 3.945, 11.696], [-8.228, 2.357, 12.187], [-7.525, -0.071, 13.588], [-2.518, 0.066, 13.625], [-2.44, 3.671, 13.659], [-5.224, 2.016, 13.772], [-10.015, -1.67, 13.852], [-5.029, -1.459, 14.066], [-7.411, 3.91, 14.024], [-0.103, 5.325, 14.057], [-7.65, 2.0, 16.25], [-5.194, 0.31, 16.25], [-2.644, 5.409, 16.249], [-0.187, 3.635, 16.249], [-7.68, -1.43, 16.32], [-5.176, 3.68, 16.253], [-2.684, 1.913, 16.108], [-0.181, 0.213, 16.267], [-0.18, 5.43, 18.615], [-7.719, 0.248, 18.614], [-5.2, -1.507, 18.628], [-2.71, 3.659, 18.535], [-0.213, 1.945, 18.614], [-7.713, 3.704, 18.606], [-5.18, 1.969, 18.629], [-2.705, 0.235, 18.533]]}}], "notes_on_the_results": {"notes": ["at electron barriers under 0.28 eV the Fermi level is inside r²SCAN's own conduction band, whose electrons may hold the barrier up", "in 1 of its 4 cells the two crystals have mixed, so the interface isn't abrupt: the barrier there is that of the mixed layer found, and not of the contact's own crystal and face, and the interface energy includes the heat of that reaction, as far as this thin cell and short search let it go", "the search could add or remove atoms at the chemical potentials given, as if from a reservoir, and the interface energy includes what that gained; had the two crystals been their only source, with pure elements left over, the same cells would give 0.32 J/m², or less if those elements reacted in turn"]}, "run_times": ["structure search with the learned potential PET-MAD, 7 runs (92 to 184 atoms): 378 to 865 s each on 16 vCPUs (AMD EPYC, Intel Xeon).", "r²SCAN relaxation in our DFT code, 3 runs (92 to 134 atoms): 72 to 266 s each on 16 vCPUs (AMD EPYC, Intel Xeon).", "r²SCAN single point in our DFT code (92 atoms): 332 s on 16 vCPUs (AMD EPYC).", "r²SCAN relaxation in our DFT code (183 atoms): 303 s on 60 vCPUs (AMD EPYC).", "r²SCAN single point in our DFT code, 2 runs (134 to 183 atoms): 139 to 289 s each on 60 vCPUs (AMD EPYC).", "r²SCAN single point in our DFT code (119 atoms): 281 s on 16 vCPUs (AMD EPYC)."]}